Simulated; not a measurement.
{"formula": "CuMn5Se8", "space_group": "F-43m", "property": "Bader charges", "method": {"name": "r²SCAN, with Bader's analysis of the density", "program": "our DFT code", "known_error": "In our tests on over 100 crystals, our DFT code's and VASP's mean charges of an element differed by 0.01 e in the median, and by about 0.3 e at most, in perchlorates, where our DFT code's match a calculation with all the electrons."}, "notes": ["Sites are numbered by element in the order of the structure's list, and are given only where an element's atoms differ by 0.05 e or more.", "A Bader charge is not an oxidation state: in a salt it's usually smaller, and in an alloy it also counts how the atoms share the space.", "Our own script averages the atoms' charges, and gives any maximum of the density on a bond between two like atoms of a non-metal or metalloid to those atoms.", "Electrons between the atoms, as in an electride, count as an atom's unless the density has a maximum there.", "The remaining notes are on the crystal's structure and ground state.", "Without a U, r²SCAN can turn an insulating sulfide or selenide with moments into a metal, as r²SCAN did GaV₄S₈ in our tests, though most such metals had no gap in HSE06 either.", "r²SCAN can give a metal moments that are too large, or that the real one lacks, and can choose the wrong order.", "r²SCAN's large moments on Mn made several metals' volumes over 5% too large in our tests."], "caution": "The crystal's structure or ground state is in some doubt; see the notes after the results.", "structure": {"cell": {"a": 10.621}, "sites": [["Cu", "4a", 0, 0, 0], ["Mn", "4c", 0.25, 0.25, 0.25], ["Mn", "16e", 0.628, 0.628, 0.628], ["Se", "16e", 0.3843, 0.3843, 0.3843], ["Se", "16e", 0.8691, 0.8691, 0.8691]], "relaxed_in": "r²SCAN", "starting_structure": "a calculated one from the Alexandria database"}, "values": {"mean_charges_e": {"Cu": 0.49, "Mn": 1.19, "Se": -0.81}, "charges_of_unlike_sites_e": {"Mn1": 1.14, "Mn2": 1.2, "Se1": -0.85, "Se2": -0.76}, "mean_basin_volumes_Å3": {"Cu": 15.4, "Mn": 11.9, "Se": 28.1}}, "ground_state": {"method": "r²SCAN", "program": "our DFT code", "energy_above_hull_meV_per_atom": 17, "magnetic_order": "ferromagnetic"}, "notes_on_the_results": {"notes": ["The remaining notes are on the crystal's structure and ground state.", "The Mn ions lie on a symmetry axis and, by a rough count from the net moment, may have their d level partly filled, and no run started from a Jahn–Teller distortion that alternates from ion to ion. So r²SCAN could have missed a gap that needs such a distortion, or an order of the orbitals or charges."]}, "run_times": {"this_property": ["Our DFT code, r²SCAN single point with Bader charges (14 atoms, 7×7×7 k-mesh, spin-polarised): 49 s on 16 vCPUs (AMD EPYC)."]}}